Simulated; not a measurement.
{"formula": "ScUTe3", "space_group": "Cmcm", "property": "electric field gradients and quadrupole couplings", "method": {"name": "r²SCAN+rVV10", "program": "dft", "known_error": "In our tests on 74 crystals, none a known magnet or with a U, 83 quadrupole couplings lay typically 10% from the measured ones, but small ones can be far off, and in four salts with nearly degenerate d orbitals Fe's Mössbauer splittings were mostly 1.6 to 3 times too large."}, "notes": ["The gradients are for atoms at rest. Vzz is the tensor's principal value of largest size. A coupling is the size of eQVzz/h, for the isotope's tabulated quadrupole moment Q (Stone, IAEA, INDC(NDS)-0833, 2021). A site's number counts its element's sites in the structure's order.", "Spin–orbit coupling is left out, which can move the gradients at and beside U and Te. In our tests it moved some heavy elements' by next to nothing, and Bi's in Bi₂Se₃ by over half.", "The gradients are those of the magnetic state, whose order, uneven filling of the orbitals or slight distortion can give a site a gradient or an asymmetry that the structure's symmetry forbids. Where it makes a site's atoms differ, the largest is given. An NQR line leaves out the hyperfine field of that order, which would split it.", "The remaining notes are on the crystal's structure and ground state.", "A partly filled 5f shell has several states in r²SCAN, and a calculation can end in one that is up to 0.1 eV per atom above the lowest, with another gap and another ranking of the magnetic orders. In our tests, r²SCAN's volumes for metals with moments on uranium ran from 4% too small to 7% too large.", "DFT can miss strong correlation in the 5f bands of uranium, so the real states at the Fermi level may be quite different.", "r²SCAN+rVV10 can give a metal moments that are too large, or that the real one lacks, and can choose the wrong order."], "caution": "Some of these results are doubtful; see the notes after them.", "values": {"sites": {"Sc": {"Vzz_1e21_V_per_m2": -1.28, "asymmetry": 0.09, "Vzz_axis": "towards a neighbouring Te", "isotope": "45Sc", "quadrupole_coupling_size_MHz": 6.84, "highest_NQR_line_MHz": 1.46}, "U": {"Vzz_1e21_V_per_m2": null}, "Te1": {"Vzz_1e21_V_per_m2": 4.68, "asymmetry": 0.48}, "Te2": {"Vzz_1e21_V_per_m2": -5.69, "asymmetry": 0.28}}}, "structure": {"cell": {"a": 4.185, "b": 13.699, "c": 10.438}, "sites": [["Sc", "4a", 0, 0, 0], ["U", "4c", 0, 0.2502, 0.25], ["Te", "4c", 0, 0.9209, 0.25], ["Te", "8f", 0, 0.3567, 0.5571]], "relaxed_in": "r²SCAN+rVV10", "starting_structure": "a guess, made by putting other elements into another crystal's structure, and relaxing or resizing it with learned potentials"}, "ground_state": {"method": "r²SCAN+rVV10", "program": "dft", "energy_above_hull_meV_per_atom": 0, "magnetic_order": "ferromagnetic", "kind_of_order_is_decided_in_this_method": false}, "notes_on_the_results": {"notes": ["In 10²¹ V/m², Vzz comes out as +11.9 (asymmetry 0.69) at U. That isn't given as a value, since the f shell may be partly filled, and this calculation can't be relied on for which of its orbitals are filled.", "Among the atoms of Sc, Vzz lies along 2 different directions.", "At Te1 and Te2, a coarser mesh of k-points may change the gradient by up to a quarter, or by 0.04 × 10²¹ V/m² where it is small.", "The remaining notes are on the crystal's structure and ground state.", "The ground state's moments on uranium are the spins alone, without the orbital moments that spin–orbit coupling brings. The real moments on uranium, and their order, may be quite different, and in many such metals they vanish.", "The magnetic order is undecided, since the lowest states are too close to rank with confidence."]}, "run_times": {"this_property": ["r²SCAN+rVV10 single point with electric field gradients, 2 runs (10 atoms, spin-polarised): 81 s (600 k-points) and 1.9 min (1,280 k-points) on 16 vCPUs (Intel Xeon)."]}}